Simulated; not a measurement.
{"formula": "LaTi2Al20", "space_group": "Fd-3m", "property": "Bader charges", "method": {"name": "r²SCAN, with Bader's analysis of the density", "program": "our DFT code", "known_error": "In our tests on over 100 crystals, our DFT code's and VASP's mean charges of an element differed by 0.01 e in the median, and by about 0.3 e at most, in perchlorates, where our DFT code's match a calculation with all the electrons."}, "notes": ["Sites are numbered by element in the order of the structure's list, and are given only where an element's atoms differ by 0.05 e or more.", "A Bader charge is not an oxidation state: in a salt it's usually smaller, and in an alloy it also counts how the atoms share the space.", "Our own script averages the atoms' charges, and gives any maximum of the density on a bond between two like atoms of a non-metal or metalloid to those atoms.", "Electrons between the atoms, as in an electride, count as an atom's unless the density has a maximum there."], "values": {"mean_charges_e": {"La": 1.13, "Ti": 0.75, "Al": -0.13}, "charges_of_unlike_sites_e": {"Al1": -0.01, "Al2": -0.31, "Al3": -0.06}, "mean_basin_volumes_Å3": {"La": 21.4, "Ti": 11.4, "Al": 17.5}}, "structure": {"origin_choice": 2, "cell": {"a": 14.653}, "sites": [["La", "8a", 0.125, 0.125, 0.125], ["Ti", "16d", 0.5, 0.5, 0.5], ["Al", "16c", 0, 0, 0], ["Al", "48f", 0.4873, 0.125, 0.125], ["Al", "96g", 0.0589, 0.0589, 0.3262]], "relaxed_in": "r²SCAN", "starting_structure": "a measured one from the Crystallography Open Database"}, "ground_state": {"method": "r²SCAN", "program": "our DFT code", "energy_above_hull_meV_per_atom": 0, "magnetic_order": "none"}, "run_times": {"this_property": ["Our DFT code, r²SCAN single point with Bader charges (46 atoms, 5×5×5 k-mesh): 45 s on 16 vCPUs (AMD EPYC)."]}}